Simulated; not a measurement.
{"formula": "PdAu8In2", "space_group": "C2/m", "property": "electric field gradients and quadrupole couplings", "method": {"name": "r²SCAN", "program": "our DFT code", "known_error": "These runs use's own PAW data, which differ from the ground state's."}, "notes": ["The gradients are for atoms at rest. Vzz is the tensor's principal value of largest size. A coupling is the size of eQVzz/h, for the isotope's tabulated quadrupole moment Q (Stone, IAEA, INDC(NDS)-0833, 2021). A site's number counts its element's sites in the structure's order.", "Spin–orbit coupling is left out, which can move the gradients at and beside Au and In. In our tests it moved some heavy elements' by next to nothing, and Bi's in Bi₂Se₃ by over half."], "caution": "Some of these results are doubtful; see the notes after them.", "values": {"sites": {"Pd": {"Vzz_1e21_V_per_m2": -1.18, "asymmetry": 0.32, "isotope": "105Pd", "quadrupole_coupling_size_MHz": 18.8, "highest_NQR_line_MHz": 5.53}, "Au1": {"Vzz_1e21_V_per_m2": -6.77, "asymmetry": 0.86, "Vzz_axis": "towards a neighbouring Au", "isotope": "197Au", "quadrupole_coupling_size_MHz": 89.6, "highest_NQR_line_MHz": 50.1}, "Au2": {"Vzz_1e21_V_per_m2": -3.3, "asymmetry": 0.24, "Vzz_axis": "at 66° to its shortest bond (to In)", "isotope": "197Au", "quadrupole_coupling_size_MHz": 43.6, "highest_NQR_line_MHz": 22.0}, "Au3": {"Vzz_1e21_V_per_m2": 3.91, "asymmetry": 0.41, "Vzz_axis": "at 57° to its shortest bond (to Au)", "isotope": "197Au", "quadrupole_coupling_size_MHz": 51.8, "highest_NQR_line_MHz": 26.6}, "Au4": {"Vzz_1e21_V_per_m2": -4.45, "asymmetry": 0.76, "Vzz_axis": "along b", "isotope": "197Au", "quadrupole_coupling_size_MHz": 58.8, "highest_NQR_line_MHz": 32.1}, "In": {"Vzz_1e21_V_per_m2": 4.23, "asymmetry": 0.89, "isotope": "115In", "quadrupole_coupling_size_MHz": 79.0, "highest_NQR_line_MHz": 12.3}}}, "structure": {"cell": {"a": 15.021, "b": 4.171, "c": 6.64, "beta": 107.86}, "sites": [["Pd", "2a", 0, 0, 0], ["Au", "4i", 0.0911, 0, 0.4491], ["Au", "4i", 0.173, 0, 0.91], ["Au", "4i", 0.3601, 0, 0.8074], ["Au", "4i", 0.4603, 0, 0.2645], ["In", "4i", 0.2799, 0, 0.3426]], "relaxed_in": "r²SCAN", "starting_structure": "a calculated one from the Alexandria database"}, "ground_state": {"method": "r²SCAN", "program": "our DFT code", "energy_above_hull_meV_per_atom": 53, "magnetic_order": "none"}, "notes_on_the_results": {"notes": ["At Au2, a coarser mesh of k-points changes the gradient by 10%.", "By Löwdin's projections in our DFT code, Au1's d orbitals hold 9.73 electrons, and dxy + dx²−y² − (dxz + dyz)/2 − dz² is −0.01, with z along the axis of Vzz; Au3's d orbitals hold 9.72 electrons, and dxy + dx²−y² − (dxz + dyz)/2 − dz² is +0.01, with z along the axis of Vzz; Au4's d orbitals hold 9.76 electrons, and dxy + dx²−y² − (dxz + dyz)/2 − dz² is 0.00, with z along the axis of Vzz. These counts move charge from anions to cations, so they compare only between sites with like neighbours, and to about 0.03 electron. A positive imbalance makes Vzz more positive, but uneven p orbitals, which aren't counted, often outweigh it.", "The gradient at Pd is what is left of large parts that cancel. In our repeats of gradients over 0.3 × 10²¹ V/m² that passed our other checks, our DFT code's and VASP's sizes differed by over a quarter at 3 of 36 sites of Pd.", "The gradient at Au1, Au2, Au3 and Au4 is less sure than the known error says. Those of linear gold(I) were 11 to 38% too small, and those of square-planar gold(III) up to 1.9 mm/s off, most of all where the measured one is near zero.", "At Pd and In, a coarser mesh of k-points may change the gradient by up to a quarter, or by 0.04 × 10²¹ V/m² where it is small.", "Where the asymmetry is near 1, Vzz's sign and axis say little."]}, "run_times": {"this_property": ["Our DFT code, r²SCAN single point with electric field gradients (11 atoms, 1,024 k-points): 70 s on 16 vCPUs (Intel Xeon).", "Our DFT code, r²SCAN single point with electric field gradients on a coarser k-mesh as a check (11 atoms, 450 k-points): 1.8 min on 4 vCPUs (Intel Xeon).", "Our DFT code, r²SCAN single point (11 atoms, 450 k-points): 25 s on 16 vCPUs (AMD EPYC).", "Together these used 32 vCPU-minutes."]}}